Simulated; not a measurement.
{"guest": "Nb", "face": "CoSi(100)", "about": "Nb in place of Co, from the face inwards. That bears on whether it gathers at the face of a growing film of CoSi, or is buried in it. The face was cut from the crystal with a = 4.42 Å, with Co and Si outermost. In r²SCAN+rVV10 a thinner clean slab has a lower magnetic state, which isn't used.", "method": "Plane-wave PAW DFT in VASP 6.6.1, with its usual datasets at 450 eV. rev-vdW-DF2 made the structures, from the proposals of the learned potential PET-MAD. RPBE, BEEF-vdW and r²SCAN+rVV10 are single points on those, with all lengths scaled to each one's own lattice. The face is an ideal one, in a small cell with no other defect, and energies are electronic unless they say otherwise. The slab is Co40Si40, 9.7 Å thick with its lowest 24 atoms held, in a cell of 0.78 nm² by 23.3 Å. Its k-mesh is 3×3 for structures and 4×4 shifted for energies, which are extrapolated from a Gaussian smearing of 0.2 eV, and have a dipole correction. The slab's runs have no spin, and each state was tested for a magnet from one start in rev-vdW-DF2. Against rev-vdW-DF2's, lengths are +0.9% in RPBE, +0.3% in BEEF-vdW, -0.9% in r²SCAN+rVV10. The guest is counted from solid Nb, and the atom that it replaces from ferromagnetic solid Co, which needn't be in equilibrium with this compound.", "search": "One Co atom was replaced in each of 4 of its planes. At each site, PET-MAD relaxed 32 starts up to 1.5 Å off the site, and DFT the lowest one or two that stayed within 2.4 Å of it and left the other atoms on theirs. Any structure in which whole planes of the film had slid was set aside, even if lower, since these values are for the unfaulted film. The guest may be lower between the atoms, on top of the face, or where a neighbour has filled the site, none of which is sought here, and nor is any barrier.", "known_errors": ["Our check against measurements, mostly quoted ones, had only lone atoms in pure metals, with no halogen and only two on a lattice site. It added the interstitials' zero-point energies. For the deepest H's energy against the enthalpy of solution in the bulk, in 14 cases (H), rev-vdW-DF2 was off by a mean 0.11 eV (24% of their mean size), and by 21% in the changes between them, which met our mark. The first figure is 42% in RPBE, 52% in BEEF-vdW and 23% in r²SCAN+rVV10. For the face's state against the deepest, beside the enthalpy of segregation, in 15 cases (C, S, Si and H), rev-vdW-DF2 was off by a mean 0.29 eV (23% of their mean size), and by 56% in the changes between them, which missed our mark. The first figure is 25% in RPBE, 25% in BEEF-vdW and 30% in r²SCAN+rVV10. Those on a lattice site were off by 0.70 eV (50%) and 0.75 eV (79%), against measurements that we had marked beforehand as weak.", "In random samples, the differences between a case's states and tops moved by a mean 0.01 eV (1% of their mean size) and at most 0.10 eV, in 174 cases, with two more k-points each way in rev-vdW-DF2. Lone atoms' formation energies then moved by a mean 0.01 eV (1% of their mean size) and at most 0.14 eV, in 171 cases. The Bader charges' grid wasn't tested.", "Our DFT code, a second code with its own datasets, differed on the energies between states and tops by a mean 0.02 eV (1% of their mean size) and at most 0.14 eV, in 122 cases, and in r²SCAN+rVV10 by a mean 0.02 eV (1% of their mean size) and at most 0.15 eV, in 122 cases. It didn't repeat the formation energies.", "On lattice sites, a larger slab moved those differences in rev-vdW-DF2 by a mean 0.11 eV (13% of their mean size) and at most 0.53 eV, in 18 cases, and the formation energies by a mean 0.09 eV (5% of their mean size) and at most 0.59 eV, in 20 cases.", "Between the atoms, a larger slab moved those differences in rev-vdW-DF2 by a mean 0.08 eV (4% of their mean size) and at most 0.37 eV, in 9 cases, and the formation energies by a mean 0.05 eV (4% of their mean size) and at most 0.20 eV, in 9 cases.", "With three times the starts, on the same potential, 1 of 119 states and 1 of 15 tops were new or over 0.05 eV lower."], "sites": [{"site_under_the_outermost_atoms_Å": 0.1, "the_guest_lies": "in the site", "formation_energy_eV": {"rev-vdW-DF2": 1.07, "RPBE": 0.96, "BEEF-vdW": 0.96, "r²SCAN+rVV10": 0.77, "range": "0.30 eV, 32% of their mean size", "signs": "agree"}, "energy_over_that_at_4.3_Å_eV": {"rev-vdW-DF2": -1.42, "RPBE": -1.37, "BEEF-vdW": -1.46, "r²SCAN+rVV10": -1.93, "range": "0.56 eV, 36% of their mean size", "signs": "agree"}, "in_rev-vdW-DF2": {"move_off_the_site_Å": 0.57, "height_over_the_clean_face's_outermost_atoms_Å": 0.51, "nearest_neighbours_Å": {"Si": [2.49, 2.53, 2.54, 2.56, 2.77], "Co": [2.89, 2.98, 3.0]}, "bader_charge_e": 0.71, "largest_move_of_a_film_atom_Å": 0.16, "it_and_its_neighbours_Å": "Nb 0.00 0.00 0.51; Si -2.21 -0.11 -0.64; Si 0.90 2.31 0.02; Si 2.26 -0.13 -0.66; Si 0.88 -2.36 0.01; Si 0.06 -0.93 -2.10; Co -1.32 2.16 -0.88; Co -1.32 -2.28 -0.88; Co 0.92 1.21 -2.08"}}, {"site_under_the_outermost_atoms_Å": 0.9, "the_guest_lies": "in the site", "formation_energy_eV": {"rev-vdW-DF2": 0.74, "RPBE": 0.8, "BEEF-vdW": 0.85, "r²SCAN+rVV10": 0.64, "range": "0.21 eV, 28% of their mean size", "signs": "agree"}, "energy_over_that_at_4.3_Å_eV": {"rev-vdW-DF2": -1.74, "RPBE": -1.53, "BEEF-vdW": -1.57, "r²SCAN+rVV10": -2.05, "range": "0.52 eV, 30% of their mean size", "signs": "agree"}, "in_rev-vdW-DF2": {"move_off_the_site_Å": 0.52, "height_over_the_clean_face's_outermost_atoms_Å": -0.5, "nearest_neighbours_Å": {"Si": [2.56, 2.58, 2.6, 2.62, 2.65, 2.71], "Co": [2.68, 2.77, 2.82, 2.85]}, "bader_charge_e": 0.93, "largest_move_of_a_film_atom_Å": 0.73, "it_and_its_neighbours_Å": "Nb 0.00 0.00 -0.50; Si -0.49 2.48 -0.09; Si -2.39 -0.28 0.44; Si 2.54 -0.08 0.04; Si -0.59 -2.55 -0.62; Si 1.68 1.19 -2.16; Co -1.81 -1.11 -2.14; Si 0.34 -1.05 -2.98; Co 1.73 2.12 -0.07; Co 1.62 -2.27 -0.10; Co -0.55 1.07 -3.09"}}, {"site_under_the_outermost_atoms_Å": 3.0, "the_guest_lies": "in the site", "formation_energy_eV": {"rev-vdW-DF2": 1.93, "RPBE": 1.87, "BEEF-vdW": 1.95, "r²SCAN+rVV10": 1.95, "range": "0.08 eV, 4% of their mean size", "signs": "agree"}, "energy_over_that_at_4.3_Å_eV": {"rev-vdW-DF2": -0.56, "RPBE": -0.46, "BEEF-vdW": -0.47, "r²SCAN+rVV10": -0.75, "range": "0.29 eV, 52% of their mean size", "signs": "agree"}, "in_rev-vdW-DF2": {"move_off_the_site_Å": 0.47, "height_over_the_clean_face's_outermost_atoms_Å": -2.59, "nearest_neighbours_Å": {"Si": [2.48, 2.52, 2.54, 2.59, 2.67, 2.7, 2.83], "Co": [2.53, 2.55, 2.7, 2.86, 2.93]}, "bader_charge_e": 0.89, "largest_move_of_a_film_atom_Å": 0.78, "it_and_its_neighbours_Å": "Nb 0.00 0.00 -2.59; Si -2.44 -0.06 -2.14; Si 2.47 -0.20 -2.10; Co 0.88 -1.54 -0.78; Si 0.91 2.32 -3.07; Co -1.35 2.13 -2.18; Si 0.89 -2.40 -2.94; Si -1.36 -1.45 -4.36; Co -1.31 -2.32 -2.14; Si 0.00 0.75 -5.19; Si -0.03 0.81 0.13; Co 2.14 0.79 -4.31; Co -2.22 0.79 -4.32"}}, {"site_under_the_outermost_atoms_Å": 4.3, "the_guest_lies": "in the site", "formation_energy_eV": {"rev-vdW-DF2": 2.48, "RPBE": 2.33, "BEEF-vdW": 2.42, "r²SCAN+rVV10": 2.7, "range": "0.37 eV, 15% of their mean size", "signs": "agree"}, "in_rev-vdW-DF2": {"move_off_the_site_Å": 0.12, "height_over_the_clean_face's_outermost_atoms_Å": -4.23, "nearest_neighbours_Å": {"Si": [2.42, 2.48, 2.49, 2.51, 2.59, 2.59, 2.62], "Co": [2.68, 2.7, 2.71, 2.72, 2.73, 2.75]}, "bader_charge_e": 0.75, "largest_move_of_a_film_atom_Å": 0.28, "it_and_its_neighbours_Å": "Nb 0.00 0.00 -4.23; Si -1.39 1.39 -2.83; Si -2.28 -0.08 -5.21; Si 0.93 2.30 -4.36; Si 0.07 -0.91 -1.90; Si 0.98 -2.39 -4.38; Si 2.39 -0.11 -5.23; Si 0.09 -0.95 -6.67; Co 2.18 -0.95 -2.99; Co 0.97 1.29 -2.06; Co -2.21 -0.96 -2.99; Co -1.25 -2.21 -5.23; Co -1.26 2.20 -5.26; Co 0.98 1.26 -6.48"}}], "doubts": ["Some of these results are doubtful; see the notes after them."], "notes_on_the_results": {"doubts": ["The clean slab may be a magnet, as its test with spin gave no usable energy."]}, "run_times": ["rev-vdW-DF2 single points on a crystal at several volumes in VASP, 3 runs (1 to 8 atoms): 382 to 525 s each on 16 vCPUs (AMD EPYC).", "RPBE single points on a crystal at several volumes in VASP, 3 runs (1 to 8 atoms): 25 to 93 s each on 16 vCPUs (AMD EPYC, Intel Xeon).", "BEEF-vdW single points on a crystal at several volumes in VASP, 3 runs (1 to 8 atoms): 380 to 598 s each on 16 vCPUs (AMD EPYC).", "r²SCAN+rVV10 single points on a crystal at several volumes in VASP, 3 runs (1 to 8 atoms): 96 to 354 s each on 16 vCPUs (AMD EPYC).", "a search with the learned potential PET-MAD, 5 runs (80 atoms): 50 to 114 s each on 16 vCPUs (AMD EPYC, Intel Xeon).", "rev-vdW-DF2 relaxation of a slab in VASP, with the learned potential PET-MAD choosing the steps, 6 runs (80 atoms): 835 to 2,442 s each on 16 vCPUs (AMD EPYC, Intel Xeon).", "rev-vdW-DF2 single point on a slab in VASP, with Bader's charges by critic2, 5 runs (80 atoms): 744 to 942 s each on 16 vCPUs (AMD EPYC).", "RPBE, BEEF-vdW and r²SCAN+rVV10 single points on a slab in VASP, 5 runs (80 atoms): 2,099 to 4,295 s each on 16 vCPUs (AMD EPYC).", "rev-vdW-DF2 test for spin in VASP, 5 runs (80 atoms): 3,209 to 13,579 s each on 16 vCPUs (AMD EPYC, Intel Xeon)."]}